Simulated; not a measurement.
{"formula": "La3Mo2O10", "space_group": "P1", "property": "relaxed structure and formation energy", "method": {"name": "r²SCAN+U (U = 2.7 eV on Mo)", "program": "dft", "known_error": "On oxides and halides with a U in our tests, it missed measured formation enthalpies by 0.03 eV per atom and volumes by 1% on average. Its competing phases and elements may have used one too. Put on one zero, their energies agreed within 0.13 meV per atom in nine of ten, but about one magnetic run in fifty ended in another state."}, "notes": ["A learned potential took the relaxation's first steps, and DFT finished it. No distortion of lower symmetry was looked for, except any that an order of spins or orbitals brings, so the crystal may be unstable against one.", "The hull is built from a list of measured and predicted phases of these elements, in the same method. Most of those were relaxed by a learned potential and then loosely by DFT, which in a few left the potential's cell as it was.", "The energies of the metals with a U, and of O₂, F₂ and Cl₂, each have a shift that is fitted to measured formation enthalpies.", "A label such as La1 counts that element's sites, in the structure's order.", "The formation energy is relative to double hcp La, Mo's fitted energy and O₂'s fitted energy.", "The gap in r²SCAN+U may be too narrow, but a U on Mo or W can also open a gap in a crystal that is really a metal.", "r²SCAN+U can choose the wrong magnetic order, or give one to a crystal that really has none.", "A U can give moments to a compound with one d electron that really has none, as it does the metal SrVO₃, and VO₂, whose ions really pair."], "caution": "Some of these results are doubtful; see the notes after them.", "values": {"formation_energy_eV_per_atom": -2.994, "energy_above_hull_meV_per_atom": 47, "band_gap_eV": 1.18, "gap_is_direct": false, "least_direct_gap_eV": 1.29, "density_g_per_cm3": 5.93, "volume_Å3_per_atom": 14.36, "magnetic_order": "ferromagnetic", "kind_of_order_is_decided_in_this_method": false, "net_moment_μB_per_formula_unit": 1.0, "dimensions_of_bonding": 3, "is_polar": true, "nearest_neighbours_Å": {"Mo–O": 1.78, "La–O": 2.31}, "neighbours": {"La1 and La2": "8 O at 2.31 to 2.74 Å", "La3": "8 O at 2.34 to 2.78 Å [LaO₈ cube]", "Mo1": "5 O at 1.84 to 2.14 Å [distorted MoO₅ trigonal bipyramid; 1 more O at 2.87 Å]", "Mo2": "5 O (4 at 1.78 to 1.85 and 1 at 2.11 Å) [distorted MoO₅ trigonal bipyramid]", "O1 and O2": "1 Mo at 1.84 to 1.93 Å and 3 La at 2.57 to 2.74 Å", "O3, O4, O5, O8, O9 and O10": "1 Mo at 1.78 to 1.91 Å and 2 La at 2.44 to 2.78 Å", "O6 and O7": "1 Mo at 2.11 to 2.14 Å and 3 La at 2.31 to 2.46 Å"}, "shortest_distances_of_other_pairs_Å": {"La–Mo": 3.54, "La–La": 3.79, "Mo–Mo": 3.92}, "lowest_mixture_of_other_formulas": [{"formula": "La2MoO6", "space_group": "I4_1/acd", "share_of_atoms": 0.9, "formation_energy_eV_per_atom": -3.151, "structure_is_from": "the Materials Project"}, {"formula": "MoO2", "space_group": "P4_2/mnm", "share_of_atoms": 0.1, "formation_energy_eV_per_atom": -2.052, "structure_is_from": "the Materials Project"}], "energy_above_that_mixture_meV_per_atom": 47}, "structure": {"cell": {"a": 5.535, "b": 6.473, "c": 7.043, "alpha": 83.47, "beta": 67.57, "gamma": 67.51}, "sites": [["La", "1a", 0, 0, 0], ["La", "1a", 0.241, 0.4242, 0.2129], ["La", "1a", 0.6198, 0.2162, 0.5927], ["Mo", "1a", 0.439, 0.853, 0.3789], ["Mo", "1a", 0.8017, 0.568, 0.8275], ["O", "1a", 0.106, 0.378, 0.8888], ["O", "1a", 0.1173, 0.0573, 0.3198], ["O", "1a", 0.3616, 0.951, 0.6387], ["O", "1a", 0.3872, 0.5741, 0.4346], ["O", "1a", 0.4366, 0.7033, 0.011], ["O", "1a", 0.5784, 0.1289, 0.2955], ["O", "1a", 0.6661, 0.2959, 0.901], ["O", "1a", 0.8083, 0.7141, 0.1943], ["O", "1a", 0.8521, 0.4982, 0.5742], ["O", "1a", 0.8555, 0.8284, 0.7761]], "relaxed_in": "r²SCAN+U (U = 2.7 eV on Mo)", "before_relaxation": {"source": "a calculated one from the Alexandria database", "space_group": "P1", "cell": {"a": 5.58, "b": 6.521, "c": 7.094, "alpha": 83.53, "beta": 67.62, "gamma": 67.6}, "sites": [["La", "1a", 0, 0, 0], ["La", "1a", 0.2424, 0.4255, 0.2139], ["La", "1a", 0.6192, 0.219, 0.5919], ["Mo", "1a", 0.4396, 0.8552, 0.3787], ["Mo", "1a", 0.8016, 0.5664, 0.8301], ["O", "1a", 0.1096, 0.3746, 0.8906], ["O", "1a", 0.1133, 0.0619, 0.3217], ["O", "1a", 0.3638, 0.9542, 0.6413], ["O", "1a", 0.3898, 0.5718, 0.4345], ["O", "1a", 0.4316, 0.7058, 0.0147], ["O", "1a", 0.5797, 0.1303, 0.2949], ["O", "1a", 0.6649, 0.2956, 0.902], ["O", "1a", 0.8159, 0.714, 0.1945], ["O", "1a", 0.8535, 0.4973, 0.5734], ["O", "1a", 0.8586, 0.8287, 0.7781]]}}, "notes_on_the_results": {"notes": ["Another state ties with parallel spins, which are shown by convention.", "The lowest orders that were compared lie within 1 meV per magnetic atom of each other, so in this method the crystal would order only below about 10 K, if at all, unless other pairs of spins couple more strongly.", "Through its 8 O, each La shares edges with 6 La and 2 Mo, and corners with 4 Mo. Through its 5 O, each Mo shares edges with 3 La, and corners with 6 La.", "Learned potentials relaxed some other structures of this formula and put them higher, and DFT didn't calculate them, so one may still be lower.", "The magnetic order is undecided, since the lowest states are too close to rank with confidence.", "The gap depends on the order: in r²SCAN+U and on the same k-points, another state, with opposed spins and no net moment, has a gap that is 0.07 eV wider.", "Occupations of the d shells' natural orbitals, out of 1 for each spin, with U = 2.7 eV on Mo: Mo1, majority 0.97, 0.40, 0.38, 0.35, 0.33 and minority 0.37, 0.35, 0.33, 0.29, 0.22; Mo2, 0.42, 0.40 × 2, 0.37, 0.36 in both spins.", "The electrons with a U may settle in several states, and this is the lowest that a search found in this cell.", "The band gap is indirect, from a point near k = (0.34, 0.35, 0.24) to a point near k = (0.03, −0.33, 0.51). Both edges of the gap belong to the majority spin. The least direct gap within one spin lies at a point near k = (0.03, 0.25, −0.42). Here k is in the reciprocal axes of the conventional cell."]}, "run_times": {"relaxation_and_ground_state": ["The learned potential PET-MAD, first guess at the structure, which DFT may not use (15 atoms): 14 s on 4 vCPUs (AMD EPYC).", "r²SCAN+U single point, 14 runs (spin-polarised): from 8 s (15 atoms, 48 k-points, light settings) to 34 s (15 atoms, 192 k-points) on 16 vCPUs (AMD EPYC), summing to 4.5 min.", "r²SCAN+U single point, 4 runs: from 9 s (15 atoms, 24 k-points, spin-polarised, light settings) to 2.6 min (30 atoms, 96 k-points, spin-polarised) on 4 vCPUs, summing to 3.2 min.", "r²SCAN+U search for the lowest filling of the orbitals, 2 runs (15 atoms, 12 k-points, spin-polarised, light settings): 25 to 80 s each on 4 vCPUs.", "r²SCAN+U relaxation (15 atoms, 48 k-points, spin-polarised, 9 steps): 22 s on 16 vCPUs (AMD EPYC).", "r²SCAN+U single point with band energies (15 atoms, 192 k-points, bands at 192 k-points, spin-polarised): 2.1 min on 16 vCPUs (Intel Xeon).", "r²SCAN+U single point with band energies, 2 runs (15 atoms, 192 k-points, spin-polarised): 93 s (bands at 15 k-points) and 3.7 min (bands at 31 k-points) on 4 vCPUs.", "Together these used 2.6 vCPU-hours."]}}